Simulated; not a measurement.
{"formula": "TiCoBeGa", "space_group": "F-43m", "property": "refractive index and optical absorption", "method": {"name": "r²SCAN by independent particles, moved to HSE06's gap, without excitons, local fields, phonons or spin–orbit coupling", "program": "dft", "known_error": "In our tests on 54 crystals with direct gaps over 1.2 eV, it missed the refractive index measured below the gap by 3% on average, while Abbe numbers were about a quarter too high, and absorption near the edge was often only half the measured."}, "notes": ["The onsets share the error of HSE06's gap. In our tests on eight compounds of Cr, Fe, Co or Ni without moments, HSE06's gap was always wider than the measured one, by 0.5 to 2.3 eV, about as much as it lay above plain r²SCAN's.", "Coordinates of k are in the reciprocal axes of the conventional cell.", "The remaining notes are on the crystal's structure and ground state.", "r²SCAN puts the magnetic metals Cr, Fe and Co too low in energy beside many of their compounds, so one that has been made can seem unstable, most of all where that element is among its competing phases.", "In an intermetallic compound, boride, carbide or silicide of a transition metal, the gap in r²SCAN can be too wide as well as too narrow."], "caution": "Some of these results are doubtful; see the notes after them.", "values": {"refractive_index_at_long_wavelengths": 4.85, "electronic_permittivity": 23.5, "refractive_index_at_589_nm": 5.57, "abbe_number": null, "onset_of_direct_absorption_at_1_per_μm_eV": 1.83, "onset_above_band_gap_eV": 1.06, "onset_of_direct_absorption_at_10_per_μm_eV": 1.83, "direct_absorption_at_589_nm_per_μm": 110, "efficiency_of_an_ideal_solar_cell_0.5_μm_thick_by_direct_absorption_percent": 8.0}, "structure": {"cell": {"a": 5.725}, "sites": [["Ti", "4a", 0, 0, 0], ["Co", "4c", 0.25, 0.25, 0.25], ["Be", "4d", 0.75, 0.75, 0.75], ["Ga", "4b", 0.5, 0.5, 0.5]], "relaxed_in": "r²SCAN", "starting_structure": "a calculated one from the Open Quantum Materials Database"}, "ground_state": {"method": "r²SCAN", "program": "dft", "energy_above_hull_meV_per_atom": 82, "magnetic_order": "none"}, "notes_on_the_results": {"notes": ["Every transition is moved up by 0.46 eV, which makes the least direct gap 1.83 eV, as in HSE06. The band gap in HSE06 is 0.77 eV, and without phonons nothing is absorbed between the two.", "The transition across r²SCAN's least direct gap, at a point near k = (0.99, 0.31, 0), is weak: its Kane energy 2|p|²/m is 0.51 eV, as a mean over polarisations. The first transition at that point whose mean Kane energy is 1 eV or more lies 1.24 eV higher. But absorption is strong just above that gap, so the transition across the least direct gap doesn't describe the edge.", "Up to 9 eV, the mean ε₂, smoothed by 0.1 eV, has peaks of 55 at 2.1 eV, 15 at 5.4 eV, 9.7 at 6.5 eV and 8.9 at 7.8 eV.", "Light of 589 nm lies above the direct gap, so the index there is the real part of a complex one, which we haven't tested and which can change fast with the wavelength. The index doesn't rise from 656 nm to 486, where it is 8.27 and 4.65, so it has no Abbe number.", "Sunlight (AM1.5G) offers 56.1 mA/cm² above the band gap of 0.77 eV, of which a film 500 nm thick on a mirror, with no reflection at its front, absorbs 18.8 by direct transitions. With only the radiative loss of a perfect absorber with that gap, a film's efficiency would be 8.0%. With so indirect a gap a real film also absorbs with a phonon's help, as silicon does, and could be far more efficient."]}, "run_times": {"this_property": ["HSE06 single point with band energies (4 atoms, 7×7×7 k-mesh, bands at 5 k-points): 6 s on 16 vCPUs (AMD EPYC).", "r²SCAN single point with independent-particle optics (4 atoms, 9×9×9 k-mesh, 44 bands, k·p interpolation between the k-points): 22 s on 4 vCPUs (Intel Xeon).", "r²SCAN single point with independent-particle optics (4 atoms, 9×9×9 k-mesh, 1 k-point for the optics, 16 empty bands): 9 s on 4 vCPUs (Intel Xeon).", "Together these used 3.7 vCPU-minutes."]}}